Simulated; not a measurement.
{"formula": "PdAu6Zn2", "space_group": "C2/m", "property": "orbital make-up of the electronic states", "method": {"name": "r²SCAN, with Löwdin's projections of the states", "program": "our DFT code", "known_error": "In our tests on 61 crystals, our DFT code and VASP agreed within 0.05 eV on a centre and 1 point on a share nine times in ten, but another choice of orbitals often changes a share by 10 to 60% of itself, and typically moves a centre by 0.1 eV, or by 0.3 for an early metal's d and 0.7 for a metal's p."}, "notes": ["Our DFT code projects the states on free atoms' orbitals, made orthogonal by Löwdin's method, and our own script averages over energy, so counts and shares are approximate.", "A shell's centre is the mean energy of the middle 80% of its filled states, over all its element's atoms, and its marks are the means around their 10% and 90% points. Its count includes its share of the bonds, so a formally empty shell has one too.", "In our tests against measurement (in arXiv:1505.05245 and arXiv:2007.11150), r²SCAN put the d states of Zn and Cd 1.6 to 3.2 eV too high.", "Energies are from the Fermi level, and states are counted down to −12 eV, or −17 for Zn 3d. A shell may have gaps between its marks, so its centre is a mean and needn't be a level. Weight in a distant band can pull a mark far out, and the centre too.", "Densities of states are of both spins, and are converged to about 5%, except beside narrow peaks and in dips. Those at the Fermi level are averaged over about 0.1 eV, so beside a steep edge they take in its tail.", "These states are calculated without spin–orbit coupling, which would split Au 5d."], "caution": "Some of these results are doubtful; see the notes after them.", "structure": {"cell": {"a": 12.686, "b": 3.706, "c": 6.564, "beta": 106.06}, "sites": [["Pd", "2a", 0, 0, 0], ["Au", "4i", 0.1007, 0, 0.6533], ["Au", "4i", 0.2106, 0, 0.333], ["Au", "4i", 0.3346, 0, 0.006], ["Zn", "4i", 0.4487, 0, 0.6922]], "relaxed_in": "r²SCAN", "starting_structure": "a calculated one from the Alexandria database"}, "values": {"filled_shells": {"Pd 4d": {"electrons_per_atom": 9.5, "centre_eV": -2.79, "lower_mark_eV": -5.4, "upper_mark_eV": -1.5}, "Au 5d": {"electrons_per_atom": 9.8, "centre_eV": -4.56, "lower_mark_eV": -6.5, "upper_mark_eV": -2.6}, "Zn 3d": {"electrons_per_atom": 10.0, "centre_eV": -7.66, "lower_mark_eV": -7.9, "upper_mark_eV": -6.6}}, "states_at_the_fermi_level_per_eV_per_atom": 0.26, "mean_states_per_eV_per_atom_in_ranges_from_the_fermi_level": {"−1.5 to 0 eV": 0.32, "−0.3 to 0 eV": 0.26, "0 to 0.3 eV": 0.27, "0 to 1.5 eV": 0.26}, "shares_at_the_fermi_level_percent": {"Au 5d": 19, "Pd 4d": 9, "the rest": 72}, "states_at_the_fermi_level_per_eV_per_atom_of_its_element": {"Pd 4d": 0.2, "Au 5d": 0.072, "Zn 3d": 0.005}}, "ground_state": {"method": "r²SCAN", "program": "our DFT code", "energy_above_hull_meV_per_atom": 21, "magnetic_order": "none"}, "notes_on_the_results": {"notes": ["Within 1.5 eV of the Fermi level the density of states, per eV and atom and averaged over about 0.1 eV, is highest (0.52) at the lower end of that range. Within 1.5 eV of the Fermi level it is lowest (0.24) at +0.60 eV.", "The rest of the states lies in shells that aren't named, such as most elements' outer s, or in no orbital, as between the atoms. At the Fermi level it is so large that the named shells are a poor description. Most metals' empty p shells aren't projected on, so their neighbours' counts and shares take in part of that weight."]}, "run_times": {"this_property": ["Our DFT code, r²SCAN single point with density of states (9 atoms, 600 k-points, 3,971-point k-mesh for the density of states): 68 s on 16 vCPUs (AMD EPYC)."]}}